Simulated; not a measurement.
{"step": "IrO(MeCp)* → Ir(MeCp)* + O*", "abbreviations": {"MeCp": "methylcyclopentadienyl, C6H7"}, "face": "Ir(211)", "about": "Part of a network of reactions for the thermal atomic layer deposition of Ir on itself. The slab was cut from the crystal at rev-vdW-DF2's lattice (a = 3.859 Å), and is 8.5 Å thick, with its lowest 50% of atoms held. It has (111) terraces three atoms wide, between (100) steps. In rev-vdW-DF2's tests of this slab with Cl, CO and an adatom, a finer k-mesh than the energies' moved an energy of adsorption by up to 0.008 eV (0.4%), a wider cell (where the site was the same) by 0.009 eV (0.5%), and more held layers by 0.02 eV (1.2%), where the percentages are of those energies' mean size.", "method": "Plane-wave PAW DFT in our DFT code. rev-vdW-DF2 made the structures and vibrations, from starts that learned potentials proposed, and r²SCAN+rVV10, optB88-vdW and RPBE are single points on those structures. optB88-vdW is close kin to rev-vdW-DF2, so their agreement shows little, and RPBE has no dispersion, so it binds large fragments too weakly. A star marks what is adsorbed. Each fragment is alone in its cell on a clean face, where a film that grows is crowded and rough. Energies are electronic, with no zero-point energy unless they say so. The slab is Ir72, with its lowest 36 atoms held, in a cell of 1.09 nm² by 25 Å, with a dipole correction. Its k-mesh is 2×2 shifted for structures and 3×3 shifted for energies, which are extrapolated from a Gaussian smearing of 0.2 eV. Each energy had a search for lower electronic states. rev-vdW-DF2's also tested for a magnet, and the other methods have spin only where it found one. Wavenumbers are with the slab held still, so by the reduced mass the stretch of a bond to one of its atoms is too low, by up to about half where that atom is much the lighter. Reactants and products are each at their lowest found, and apart, from runs that aren't among those timed here. Atoms count as bonded within 1.22 times the sum of their covalent radii plus 0.1 Å, and hollows of different stacking aren't told apart.", "search": "The learned potential PET-MAD began 18 scans and 40 guesses with the bonds half made, and refined the lowest, which it also tried at 24 other places. Another learned potential climbed from 32 copies of the lowest tops. DFT tried 3 of the lowest paths, and a lower one may exist. Moves between sites and conformers are taken to be faster than the step. One calculator jumped between all these structures, which is the likely cause of any warning on its trajectory's energy.", "known_errors": ["Against 15 barriers of small molecules on Ru, Rh, Ir and NiAl, derived from measurements (three are those of functionals that match molecular beams, one of them RPBE), the mean absolute error was 0.41 eV (46% of the mean size) in rev-vdW-DF2, 0.50 (55%) in r²SCAN+rVV10, 0.35 (39%) in optB88-vdW and 0.16 (18%) in RPBE. On average rev-vdW-DF2 put the 7 from the gas 0.56 eV (77%) too low, the 5 splittings on the surface 0.29 eV (31%) too low and the 3 recombinations 0.28 eV (22%) too high. In rev-vdW-DF2, 29 differences between them of over 0.2 eV (0.87 on average) were 58% off, and 86% had the right sign. So rev-vdW-DF2 missed our pass mark (0.2 eV and 25%, with differences under 50% off and 85% right in sign). RPBE met it. Trends between faces are barely tested. No measured case had a halogen, a precursor or a large ligand, or was on Mo or a silicide.", "In all 26 whole reactions that were checked against tabulated enthalpies (of metal halides, carbonyls and RuO₄), all four methods put the way from the gaseous precursor to the film too far uphill, by a mean 1.6 to 1.9 eV a molecule (47% to 57% of the mean size). Their spread doesn't show this error, and how it's shared among the steps is unknown.", "A random 162 steps were searched again on PET-MAD alone, about three times as hard and from another seed. In rev-vdW-DF2 its top was over 0.1 eV lower (about 14% of a typical barrier) in 24, and that much higher in 11. Only 10 of the lower ones were converged saddles that lead to the products, and those were at most 0.5 eV lower.", "As a test of the program alone, VASP made r²SCAN+rVV10 single points on the same structures for 1099 steps of smaller fragments without spin. Its barriers differed from our DFT code's by a mean 0.004 eV (0.6% of their mean size), and by at most 0.03."], "outcome": "The top is a saddle that was converged on DFT's forces, with a negative curvature along its mode. DFT relaxations from its two sides gave the structures before and after it. Those could stop at 0.05 eV/Å, so either may be a shelf and no true minimum.", "top_above_the_reactants_eV": {"rev-vdW-DF2": 0.36, "r²SCAN+rVV10": 0.4, "optB88-vdW": 0.34, "RPBE": 0.41, "range": "0.07 eV, 19% of their mean size (0.06 eV without RPBE)"}, "reaction_energy_eV": {"rev-vdW-DF2": -0.89, "r²SCAN+rVV10": -0.94, "optB88-vdW": -0.96, "RPBE": -1.17, "range": "0.28 eV, 28% of their mean size (0.07 eV without RPBE)", "signs": "agree"}, "rates": {"about": "By transition-state theory, at kT/h over the highest in free energy of the top and the two sides, with no tunnelling, diffusion or count of equivalent paths. Where two fragments meet, a constant is per site, and is to be multiplied by both coverages. The adsorbate's atoms vibrate harmonically on a rigid slab, with imaginary modes and those under 50 cm⁻¹ raised to that, which understates the entropy of what is loosely bound.", "°C": [200, 300, 400], "forward": {"rev-vdW-DF2_zero_point_change_to_the_top_eV": -0.03, "rev-vdW-DF2_prefactor_over_the_top_at_300_°C_per_s": "3.9e+12", "log10_rate_constant_per_s": {"rev-vdW-DF2": [9.0, 9.7, 10.1], "r²SCAN+rVV10": [8.6, 9.3, 9.9], "optB88-vdW": [9.2, 9.9, 10.3], "RPBE": [8.5, 9.3, 9.8], "range": [0.7, 0.6, 0.5], "range_without_RPBE": [0.6, 0.6, 0.4]}}, "backward": {"rev-vdW-DF2_zero_point_change_to_the_top_eV": -0.05, "rev-vdW-DF2_prefactor_over_the_top_at_300_°C_per_s": "4.9e+11", "log10_rate_constant_per_s": {"rev-vdW-DF2": [-1.2, 1.1, 2.7], "r²SCAN+rVV10": [-2.1, 0.3, 2.0], "optB88-vdW": [-1.7, 0.7, 2.3], "RPBE": [-4.6, -1.7, 0.3], "range": [3.4, 2.8, 2.4], "range_without_RPBE": [0.9, 0.8, 0.7]}}}, "in_rev-vdW-DF2": {"apart": {"IrO(MeCp)*": "Ir to 5 Ir; C to 1 Ir (×4); O to 1 Ir", "Ir(MeCp)*": "Ir to 5 Ir", "O*": "O to 2 Ir"}, "along_the_path": {"before": {"eV_against_the_top_on_the_structures_mesh": -0.09, "parting_Ir1–O15_Å": 2.06, "bonded": "Ir to 5 Ir; C to 1 Ir (×4); O to 2 Ir"}, "top": {"eV_against_the_top_on_the_structures_mesh": 0.0, "parting_Ir1–O15_Å": 2.44, "bonded": "Ir to 5 Ir; C to 1 Ir (×4); O to 2 Ir"}, "after": {"eV_against_the_top_on_the_structures_mesh": -0.18, "parting_Ir1–O15_Å": 3.02, "bonded": "Ir to 5 Ir; C to 1 Ir (×4); O to 3 Ir"}}, "at_the_top": {"bonds_to_the_slab_Å": {"Ir1–Ir(s)": [2.55, 2.57, 2.61, 2.71, 2.72], "C6–Ir(s)": [2.29], "C7–Ir(s)": [2.19], "C9–Ir(s)": [2.2], "C11–Ir(s)": [2.25], "O15–Ir(s)": [2.05, 2.08]}, "own_bonds_Å": {"C2–C6": 1.5, "C6–C7": 1.44, "C7–C9": 1.49, "C9–C11": 1.44, "Ir1–C13": 2.09, "C6–C13": 1.49, "C11–C13": 1.48}, "bader_charge_e": -0.65, "bader_charges_e": {"Ir1": 0.23, "C2": 0.04, "C6": -0.06, "C7": -0.09, "C9": -0.09, "C11": -0.09, "C13": -0.13, "O15": -0.79}, "work_function_eV": {"clean": 5.53, "with_it": 4.41}, "d_band_centre_of_the_bonded_atoms_when_clean_eV": -2.13, "largest_move_of_a_slab_atom_Å": 0.18, "wavenumbers_cm-1": "165i 81 101 125 126 141 165 188 205 286 319 339 367 417 468 578 598 638 759 789 822 840 865 901 921 952 971 1003 1034 1131 1192 1248 1289 1327 1358 1384 1416 1431 2911 2974 3008 3009 3083 3096 3112", "structure_Å": "Ir1 0.00 0.00 0.71; C2 -2.84 0.48 3.07; H3 -3.91 0.45 2.81; H4 -2.74 0.39 4.16; H5 -2.45 1.47 2.77; C6 -2.08 -0.63 2.40; C7 -2.62 -1.92 2.06; H8 -3.65 -2.22 2.28; C9 -1.50 -2.91 2.05; H10 -1.67 -3.97 2.24; C11 -0.29 -2.21 2.36; H12 0.61 -2.67 2.76; C13 -0.60 -0.78 2.55; H14 -0.09 -0.21 3.34; O15 2.30 0.80 0.89; Ir(s) -1.10 0.97 -1.40; Ir(s) 1.06 -0.85 -1.45; Ir(s) 1.35 1.78 -0.63; Ir(s) -0.40 -2.64 0.16; Ir(s) -2.52 -0.83 0.17; Ir(s) 3.48 0.03 -0.65"}}, "notes_on_the_results": {"doubts": ["IrO(MeCp)* has a ring that lies on the slab, and holds its Ir by only one carbon, so it's well on the way to splitting."]}, "run_times": ["a search for a fragment's poses with the learned potential PET-MAD (87 atoms): 791 s on 16 vCPUs (AMD EPYC).", "a search for a step's saddles with the learned potential PET-MAD (87 atoms): 1,315 s on 16 vCPUs (AMD EPYC).", "rev-vdW-DF2 search for a saddle and its ends in our DFT code, with the learned potential PET-MAD choosing the steps (87 atoms): 3,126 s on 16 vCPUs (Intel Xeon).", "rev-vdW-DF2 relaxation of a slab in our DFT code (72 atoms): 37 s on 16 vCPUs (AMD EPYC).", "rev-vdW-DF2 single point on a slab in our DFT code, with a search for lower electronic states, 3 runs (72 to 87 atoms): 23 to 807 s each on 16 vCPUs (AMD EPYC).", "r²SCAN+rVV10 single point on a slab in our DFT code, with a search for lower electronic states, 2 runs (72 to 87 atoms): 120 to 1,086 s each on 16 vCPUs (AMD EPYC, Intel Xeon).", "optB88-vdW single point on a slab in our DFT code, with a search for lower electronic states, 2 runs (72 to 87 atoms): 48 to 57 s each on 16 vCPUs (AMD EPYC).", "RPBE single point on a slab in our DFT code, with a search for lower electronic states, 2 runs (72 to 87 atoms): 37 to 145 s each on 16 vCPUs (AMD EPYC, Intel Xeon).", "searches for saddles and their ends with a learned potential, and not DFT (87 atoms): 37 s on one shared H100.", "rev-vdW-DF2 force constants of an adsorbate by finite differences in our DFT code, 3 runs (87 atoms): 653 to 2,009 s each on 16 vCPUs (AMD EPYC, Intel Xeon)."]}